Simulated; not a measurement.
{"formula": "MoPO4", "space_group": "Cmcm", "property": "dielectric response", "method": {"name": "r²SCAN+U (U = 2.7 eV on Mo) finite displacements for the vibrations and the Born charges, by forces and Berry phases, and HSE06 perturbation theory for the electronic permittivity, at 0 K, in its magnetic order and averaged over that order's domains", "program": "dft", "known_error": "In our tests of this method on magnetic insulators in which HSE06 gave a value, most of them with a U, the electronic permittivity was typically 5% from the measured one (12 crystals, whose mean errors reached 10%), and the static one typically 7% (15, many measured at room temperature, whose mean errors reached 21%), but no tested crystal had a moment on a 4d or 5d metal."}, "notes": ["Perturbation theory here doesn't take r²SCAN with spin, so the electronic permittivity is HSE06's, on the same structure.", "The indices and the reflectance, at normal incidence, hold well below the gap and above the vibrations, and the polarisability is by Clausius and Mossotti's relation. A single permittivity is a mean over directions, and the single index and the reflectance follow from the mean electronic permittivity. The principal indices are listed lowest first, and the birefringence is their spread.", "Tensors have x along a and y in the plane of a and b, and a Born tensor is that of the atom at its site's listed position, with a row for each direction of the field. An element's sites are numbered in the structure's order.", "The listed frequencies are harmonic, at Γ and transverse, with each degenerate set given once. Stability away from Γ wasn't calculated.", "The remaining notes are on the crystal's structure and ground state.", "The gap in r²SCAN+U may be too narrow, but a U on Mo or W can also open a gap in a crystal that is really a metal.", "r²SCAN+U can choose the wrong magnetic order, or give one to a crystal that really has none."], "caution": "The crystal's structure or ground state is in some doubt; see the notes after the results.", "structure": {"cell": {"a": 5.301, "b": 8.093, "c": 6.625}, "sites": [["Mo", "4a", 0, 0, 0], ["P", "4c", 0, 0.352, 0.25], ["O", "8f", 0, 0.2538, 0.0567], ["O", "8g", 0.2401, 0.4667, 0.25]], "relaxed_in": "r²SCAN+U (U = 2.7 eV on Mo)", "starting_structure": "a calculated one from the Alexandria database"}, "values": {"static_permittivity": 6.89, "electronic_permittivity": 3.51, "ionic_permittivity": 3.39, "refractive_index": 1.87, "principal_refractive_indices": [1.823, 1.871, 1.924], "birefringence": 0.1, "reflectance_below_the_gap": 0.092, "electronic_polarisability_Å3_per_formula_unit": 7.72, "static_permittivity_tensor": [[7.38, 0, 0], [0, 6.64, 0], [0, 0, 6.66]], "electronic_permittivity_tensor": [[3.32, 0, 0], [0, 3.5, 0], [0, 0, 3.7]], "born_charges_e": [{"site": "Mo", "mean": 3.5, "tensor": [[2.88, 0, 0], [0, 3.75, -0.34], [0, 0.46, 3.87]]}, {"site": "P", "mean": 4.08, "tensor": [[4.65, 0, 0], [0, 4.13, 0], [0, 0, 3.44]]}, {"site": "O1", "mean": -1.79, "tensor": [[-1.09, 0, 0], [0, -2.53, -0.87], [0, -0.91, -1.76]]}, {"site": "O2", "mean": -1.99, "tensor": [[-2.67, -0.93, 0], [-1.0, -1.41, 0], [0, 0, -1.9]]}], "infrared_active_frequencies_cm-1": [161, 184, 245, 266, 326, 349, 405, 463, 538, 541, 650, 878, 911, 1060, 1120], "permittivity_that_each_adds": [0.02, 0.24, 0.26, 0.08, 0.59, 0.27, 0.4, 0.28, 0.05, 0.1, 0.15, 0.47, 0.12, 0.2, 0.16], "other_optical_frequencies_cm-1": [166, 182, 212, 215, 260, 282, 335, 426, 441, 480, 509, 536, 544, 683, 906, 937, 1078, 1206], "highest_polar_longitudinal_frequency_cm-1": 1196}, "ground_state": {"method": "r²SCAN+U", "program": "dft", "energy_above_hull_meV_per_atom": 0, "magnetic_order": "antiferromagnetic"}, "notes_on_the_results": {"notes": ["Of the 3.39 that the ions add to the mean permittivity, 0.59 comes from the vibration at 326 cm⁻¹ (kinetic energy 64% O and 34% Mo), 0.47 from that at 878 cm⁻¹ (62% O and 38% P) and 0.40 from that at 405 cm⁻¹ (68% O and 28% Mo). The lowest vibration that adds 0.1 or more is at 184 cm⁻¹ (88% O and 10% Mo), and adds 0.24. The polar vibrations' mean frequency, weighted by what each adds and taken over inverse squares, is 360 cm⁻¹.", "The lowest optical vibration's kinetic energy is 67% Mo and 33% O, and the highest one's 58% O and 42% P.", "The structure's symmetry forbids piezoelectricity.", "For comparison, the crystal was relaxed again and calculated wholly in PBEsol, with a U of 4.38 eV on Mo. Its volume there is 0.3% smaller. Its gap on the k-mesh is then 3.63 eV. That gives a mean electronic permittivity of 3.66 and a static one of 7.01, with the lowest vibration at 158 cm⁻¹. That relaxation, and any run in PBEsol with phonons or Berry phases, count in this record's times, but not in its values.", "The remaining notes are on the crystal's structure and ground state.", "Learned potentials relaxed some other structures of this formula and put them higher, and DFT didn't calculate them, so one may still be lower.", "The lowest calculated mixture of competing phases rests on the fitted energy of Mo, with which that metal's compounds are usually off by 0.1 eV for each of its atoms, and seldom by over 0.3. Alloys and other metal-rich compounds of Mo are left out in r²SCAN+U, and one of them might lower the mixture.", "A U works against bonds between atoms of Mo or W, and favours moments in their place. In this crystal, atoms of Mo or W have moments, and their polyhedra share edges or faces. Not all such neighbours really bond. But if these do, their moments, their couplings and the gap may be false, and a form with shorter bonds may be more stable. An oxide may also seem much more stable than it is: of 36 with such moments, the U lowered the energy above the hull in 28, and by over 100 meV per atom in 11."]}, "run_times": {"this_property": ["r²SCAN+U finite-difference Γ-point phonons with their ground state (24 atoms, 36 k-points, spin-polarised): 3.8 min on 16 vCPUs (Intel Xeon).", "r²SCAN+U single point with Berry-phase polarisation, 22 runs (24 atoms, 60 k-points, spin-polarised): 5 to 39 s each on 16 vCPUs, summing to 8.2 min.", "HSE06 single point (24 atoms, 12 k-points, spin-polarised): 24 s on 16 vCPUs (Intel Xeon).", "HSE06 DFPT permittivity and Born charges with their ground state (24 atoms, 12 k-points, further k-points of its own for the field's response, spin-polarised): 2.5 min on 16 vCPUs (AMD EPYC).", "PBEsol+U single point (24 atoms, 36 k-points, spin-polarised): 16 s on 4 vCPUs (AMD EPYC).", "PBEsol+U single point (24 atoms, 144 k-points, spin-polarised): 14 s on 16 vCPUs (AMD EPYC).", "PBEsol+U relaxation (24 atoms, 36 k-points, spin-polarised, 6 steps): 12 s on 16 vCPUs (AMD EPYC).", "PBEsol+U single point with band energies, 2 runs (24 atoms, 144 k-points, spin-polarised): 17 s (bands at 17 k-points) and 26 s (bands at 95 k-points) on 16 vCPUs (AMD EPYC).", "PBEsol+U DFPT Γ-point phonons, permittivity and Born charges with their ground state (24 atoms, 36 k-points, further k-points of its own for the field's response, spin-polarised): 79 s on 16 vCPUs (Intel Xeon).", "Together these used 4.6 vCPU-hours."]}}